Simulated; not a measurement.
{"material": "amorphous Zr₆₇Y₃₃", "nominal_atomic_percent": {"Y": 33.0, "Zr": 67.0}, "how_its_cells_were_made": "The learned potential PET-MAD-S 1.6 cooled 6 melts of about 100 atoms (starting temperature 1700 to 2000 K) at 14 to 46 K/ps, with its pressure corrected to DFT's, to 45% of their starting temperature, and then to 300 K in a few ps. VASP, in r²SCAN at one k-point, without spin, then relaxed each glass's atoms and volume at 0 K. So fast a quench leaves more disorder than a real glass has, and the composition may really crystallise or unmix.", "cell": "Number 4 of 6. One cell's values scatter about the glass's.", "atoms_in_the_cell": {"Y": 34, "Zr": 69}, "structure": {"method": "A learned potential's quench, relaxed in r²SCAN by VASP.", "cubic_cell_side_angstrom": 13.94, "positions_angstrom": {"Y": [[0.75, 1.07, 0.58], [11.55, 12.27, 8.23], [6.51, 7.85, 5.78], [1.55, 7.02, 7.7], [6.15, 2.33, 5.41], [3.06, 12.22, 0.94], [12.8, 3.44, 11.71], [4.18, 3.39, 11.61], [9.56, 7.26, 4.49], [0.21, 9.61, 0.65], [1.14, 0.89, 4.13], [5.75, 11.11, 5.37], [13.93, 12.18, 2.54], [12.79, 5.07, 8.86], [4.31, 13.78, 3.49], [9.52, 1.99, 10.94], [10.93, 7.29, 10.57], [12.95, 6.66, 5.41], [1.52, 1.3, 11.2], [1.97, 3.75, 8.6], [8.07, 7.82, 12.65], [4.62, 6.98, 13.01], [4.66, 6.43, 9.41], [9.2, 10.13, 10.47], [7.75, 7.36, 9.04], [0.8, 12.14, 9.7], [6.3, 3.14, 8.8], [1.49, 5.86, 11.12], [12.62, 9.05, 8.2], [0.0, 8.87, 11.38], [3.54, 9.07, 2.03], [13.79, 12.33, 5.79], [7.0, 8.09, 2.19], [11.44, 9.39, 2.51]], "Zr": [[12.64, 6.56, 13.21], [8.9, 1.42, 7.45], [12.08, 1.36, 2.64], [9.1, 12.49, 6.35], [1.85, 3.95, 0.11], [11.45, 10.14, 5.46], [2.68, 10.98, 4.49], [9.83, 4.88, 12.57], [6.22, 11.33, 2.32], [7.76, 4.98, 6.68], [4.53, 5.13, 6.59], [11.92, 11.24, 11.26], [2.64, 6.02, 2.32], [3.2, 13.05, 6.48], [10.44, 6.49, 7.39], [10.23, 6.47, 1.26], [8.71, 13.16, 9.46], [9.45, 9.49, 7.22], [1.5, 6.96, 13.9], [5.72, 10.34, 13.75], [9.3, 12.94, 12.42], [3.4, 3.07, 2.97], [3.78, 1.07, 8.81], [10.45, 3.6, 6.46], [0.39, 3.72, 3.06], [7.46, 13.43, 4.05], [7.36, 2.36, 13.34], [4.13, 1.47, 0.22], [1.51, 10.25, 7.14], [2.97, 2.31, 6.08], [1.96, 5.15, 5.02], [7.56, 5.26, 0.52], [10.84, 12.65, 3.66], [4.94, 4.24, 0.83], [9.8, 3.22, 1.23], [12.27, 0.01, 11.09], [8.74, 10.8, 0.65], [5.39, 9.38, 10.64], [13.57, 3.31, 6.11], [7.0, 10.68, 8.28], [6.32, 13.41, 0.06], [5.2, 5.51, 3.72], [9.07, 13.85, 1.37], [12.65, 4.11, 0.89], [8.07, 4.56, 3.5], [13.43, 6.68, 2.3], [4.11, 11.95, 9.25], [6.08, 0.68, 10.82], [3.38, 7.8, 5.08], [7.05, 4.9, 11.45], [6.65, 11.8, 11.31], [0.94, 0.83, 7.76], [11.22, 4.32, 3.66], [11.07, 9.18, 13.24], [12.0, 1.74, 8.46], [6.61, 1.92, 2.21], [2.6, 9.12, 9.82], [0.56, 12.21, 12.78], [11.44, 1.15, 13.61], [0.59, 9.15, 4.2], [11.61, 12.11, 0.38], [11.64, 0.89, 5.68], [2.93, 10.0, 12.51], [4.29, 9.33, 7.59], [9.26, 1.76, 4.14], [6.23, 13.74, 7.63], [9.51, 4.58, 9.3], [8.72, 10.53, 4.03], [3.81, 13.0, 12.06]]}}, "density": {"method": "The volume that VASP's r²SCAN gave after the learned potential's quench.", "known_error": "Against 31 measured amorphous metals it was 3% high on average, and its root-mean-square error in a change was 9%.", "g_per_cm3": 5.71}, "resistivity": {"method": "Calculated by the Kubo–Greenwood formula, in r²SCAN without spin, by our plane-wave PAW DFT code, at 500 eV on a shifted 3×3×3 mesh. The formula's delta function is broadened to a half-width of 0.1 eV at 1/e of its height. The conductivity is averaged over the axes. The structure is VASP's relaxed one, with no thermal motion, so the temperature enters only by the Fermi function. Spin–orbit coupling, localisation beyond the cell, and a real sample's impurities, voids and surfaces are left out.", "known_error": "It narrowly missed our bar on 93 measured amorphous metals with under 40% of Mn, Fe and Co. It was about 10% low on average, and the root-mean-square error of the logarithm was 26% (32% among films), against 53% for one constant. By a split made afterwards, the 71 that are based on transition metals give 21% against 28%, with 83% of clearly different pairs in the right order, where our bar is 85%. All ten that measure over 300 µΩ cm came out at 0.4 to 0.7 of that. Only one of the 93 held nitrogen, and none was a boride or phosphide of an early transition metal.", "cautions": ["Some of these results are doubtful; see the notes after them."], "at_300_k_microohm_cm": 200.0, "at_other_broadenings_microohm_cm": {"0.05 eV": 206.0, "0.2 eV": 188.0, "0.4 eV": 176.0}, "notes_on_the_results": {"cautions": ["In this cell, the program found no broadening at which the conductivity is level at 300 K.", "Among the checked alloys that were calculated at 100 to 200 µΩ cm, one constant did as well as this method (22%), so a small difference from another such alloy may not be real."]}}, "density_of_states": {"method": "Our sums over the same levels, in r²SCAN without spin, by our plane-wave PAW DFT code, each broadened by exp(−x²/s²) with s = 0.15 eV, and counting both spins.", "known_error": "It wasn't checked against measurements. A measured Sommerfeld coefficient is larger than the bare one, by the electrons' coupling to vibrations and spins.", "at_the_fermi_level_per_ev_and_atom": 1.2}, "run_times": ["r²SCAN ground state and Kubo–Greenwood sums in our DFT code (103 atoms): 527 s on 16 vCPUs (AMD EPYC)."]}